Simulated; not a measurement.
{"formula": "AgPb2BrCl4", "space_group": "C2/m", "property": "relaxed structure and formation energy", "method": {"name": "r²SCAN+rVV10", "program": "dft"}, "notes": ["The values with spin–orbit coupling rest on a further run, with no atom moved. All the others leave it out. In our tests on four compounds of Pb, formation energies lay 0.12 eV per atom below measured enthalpies on average without the coupling, and 0.03 below with it.", "The hull is built from a list of measured and predicted phases of these elements, in the same method. Most of those were relaxed by a learned potential and then loosely by DFT, which in a few left the potential's cell as it was.", "In our tests the cohesive energies of 22 transition metals missed by 0.4 eV per atom on average, and a compound carries its elements' errors in proportion.", "Without spin–orbit coupling, which lowers free atoms of Tl, Pb, Bi and Po, the cohesive energy is too high.", "A label such as Cl1 counts that element's sites, in the structure's order.", "The formation energy is relative to fcc Ag, fcc Pb, solid Br₂ and Cl₂ molecules.", "Our list of phases has no other structure of this formula, so none was compared.", "r²SCAN+rVV10 puts Cu's and Ag's filled d levels too high, so such a compound's gap is typically 1 to 2 eV too narrow, and can close.", "With spin–orbit coupling a gap in r²SCAN+rVV10 is usually too narrow, so it needn't be nearer the real one than the gap without."], "caution": "Some of these results are doubtful; see the notes after them.", "structure": {"cell": {"a": 12.643, "b": 4.143, "c": 8.323, "beta": 111.07}, "sites": [["Ag", "2a", 0, 0, 0], ["Pb", "4i", 0.1833, 0, 0.7108], ["Br", "2d", 0, 0.5, 0.5], ["Cl", "4i", 0.1679, 0, 0.3207], ["Cl", "4i", 0.3706, 0, 0.0513]], "relaxed_in": "r²SCAN+rVV10", "before_relaxation": {"source": "a calculated one from the Alexandria database", "space_group": "C2/m", "cell": {"a": 13.411, "b": 4.13, "c": 9.787, "beta": 119.14}, "sites": [["Ag", "2a", 0, 0, 0], ["Pb", "4i", 0.18, 0, 0.7478], ["Br", "2d", 0, 0.5, 0.5], ["Cl", "4i", 0.1774, 0, 0.2751], ["Cl", "4i", 0.3761, 0, 0.0703]]}}, "values": {"formation_energy_eV_per_atom": -1.181, "energy_above_hull_meV_per_atom": 26, "cohesive_energy_eV_per_atom": 3.19, "band_gap_eV": 3.19, "gap_is_direct": true, "least_direct_gap_eV": 3.19, "density_g_per_cm3": 6.07, "volume_Å3_per_atom": 25.42, "magnetic_order": "none", "formation_energy_with_spin_orbit_eV_per_atom": -1.102, "band_gap_with_spin_orbit_eV": 2.5, "least_direct_gap_with_spin_orbit_eV": 2.51, "dimensions_of_bonding": 3, "is_polar": false, "nearest_neighbours_Å": {"Ag–Cl": 2.75, "Pb–Cl": 2.87, "Pb–Br": 3.13}, "neighbours": {"Ag": "6 Cl (2 at 2.75 and 4 at 2.77 Å) [AgCl₆ octahedron, angles 82 to 98°]", "Pb": "6 Cl at 2.87 to 3.18 Å and 2 Br at 3.13 Å", "Br": "4 Pb at 3.13 Å", "Cl1": "1 Ag at 2.75 Å and 3 Pb (2 at 2.87 and 1 at 3.18 Å)", "Cl2": "2 Ag at 2.77 Å and 3 Pb (1 at 2.97 and 2 at 3.11 Å)"}, "shortest_distances_of_other_pairs_Å": {"Ag–Pb": 3.9}, "lowest_mixture_of_other_formulas": [{"formula": "PbCl2", "space_group": "Pnma", "share_of_atoms": 0.75, "formation_energy_eV_per_atom": -1.464, "structure_is_from": "the Materials Project"}, {"formula": "AgBr", "space_group": "Fm-3m", "share_of_atoms": 0.25, "formation_energy_eV_per_atom": -0.436, "structure_is_from": "the Materials Project"}], "energy_above_that_mixture_meV_per_atom": 26}, "notes_on_the_results": {"notes": ["DFT reaches this structure both by itself and after a learned potential has taken the relaxation's first steps. No distortion of lower symmetry was looked for, except any that an order of spins or orbitals brings, so the crystal may be unstable against one.", "The crystal's relaxation moved far from the starting structure.", "Through its 6 Cl, Ag shares edges with 2 Ag and 6 Pb, and corners with 6 Pb. Through its 2 Br and 6 Cl, Pb shares faces with 2 Pb, edges with 3 Ag and 5 Pb, and corners with 3 Ag and 2 Pb.", "No moments survive from a start with parallel spins.", "The band gap is direct, at the zone-boundary point k = (1, 0, 0). The valence bands are as high at a point near k = (0.67, 0, 0.2), to within 0.01 eV. Here k is in the reciprocal axes of the conventional cell."], "on_the_method": {"known_error": "On compounds with a large volume per atom in our tests, it missed measured formation enthalpies by 0.06 eV per atom and volumes by 1.7% on average. Its competing phases and elements may have used any of our builds. Put on one zero, their energies agreed within 0.13 meV per atom in nine of ten, but about one magnetic run in fifty ended in another state."}}, "run_times": {"relaxation_and_ground_state": ["The learned potential PET-MAD, first guess at the structure, which DFT may not use (8 atoms): 15 s on 4 vCPUs (Intel Xeon).", "r²SCAN+rVV10 single point, 3 runs (8 atoms): from 8 s (36 k-points) to 14 s (60 k-points, spin-polarised) on 4 vCPUs (Intel Xeon), summing to 33 s.", "r²SCAN+rVV10 relaxation, 2 runs (8 atoms): 7 s (225 k-points, 2 steps) and 11 s (60 k-points, 8 steps) on 16 vCPUs (Intel Xeon).", "r²SCAN+rVV10 relaxation, 2 runs (8 atoms): 7 s (36 k-points, 4 steps) and 15 s (30 k-points, 7 steps) on 4 vCPUs (Intel Xeon).", "r²SCAN+rVV10 single point with band energies (8 atoms, 60 k-points, bands at 88 k-points): 5 s on 16 vCPUs (Intel Xeon).", "r²SCAN+rVV10 single point with band energies, 3 runs (8 atoms, 60 k-points): from 8 s to 10 s (both of those: bands at 15 k-points) on 4 vCPUs (Intel Xeon), summing to 27 s.", "r²SCAN+rVV10+SOC single point with band energies, 2 runs (8 atoms, 36 k-points): 6 s (bands at 10 k-points) and 6 s (with a search for the band edges over many further k-points) on 16 vCPUs.", "Together these used 16 vCPU-minutes."]}}